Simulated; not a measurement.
{"series": "Steps on TiN(100)", "what_changes": "the step's direction", "about": "These values are gathered from the members' own records, and the series may have further members that aren't given here. A pair of members is compared in the methods that have both. The methods disagree on it if two put it in opposite orders, each by more than any stated margin, and it's otherwise too close to tell if one is within that margin. Signs are counted likewise. A percentage is null where the mean size is within the margin. Agreement between methods doesn't show that they're right.", "quantities": [{"quantity": "the step's energy with the widest terraces calculated, in meV/Å", "methods_and_checks": ["Single points in VASP on PBEsol's structures, each stretched to the method's own bulk lattice, at 0 K and with no reconstruction. The slabs are about 18 Å thick, with 0.3 eV of smearing. The method missed our check against eight measured ratios of step energies, with a median error of 14% in r²SCAN+rVV10."], "members": [{"member": "the step along [010]", "note": "Of the (201) face: The thinner slab moves PBEsol's dipole of -0.018 debye by 0.009, so the dipoles are only rough. Of the (301) face: The thinner slab moves PBEsol's dipole of -0.008 debye by 0.024, so the dipoles are only rough. Of the (501) face: The thinner slab moves PBEsol's dipole of 0.004 debye by 0.019, so the dipoles are only rough. Of the (601) face: The thinner slab moves PBEsol's dipole of 0.008 debye by 0.023, so the dipoles are only rough.", "r²SCAN+rVV10": 242.9, "PBEsol": 236.0, "RPBE": 182.5, "LDA": 255.3}, {"member": "the step along [011]", "note": "Of the (201) face: The thinner slab moves PBEsol's dipole of -0.018 debye by 0.009, so the dipoles are only rough. Of the (301) face: The thinner slab moves PBEsol's dipole of -0.008 debye by 0.024, so the dipoles are only rough. Of the (501) face: The thinner slab moves PBEsol's dipole of 0.004 debye by 0.019, so the dipoles are only rough. Of the (601) face: The thinner slab moves PBEsol's dipole of 0.008 debye by 0.023, so the dipoles are only rough.", "r²SCAN+rVV10": 274.1, "PBEsol": 351.4, "RPBE": 274.0, "LDA": 380.6}], "agreement": {"margin": 3.0, "all methods": {"on_each_member's_sign": {"agree": 2, "disagree": 0}, "on_each_pair's_order": {"agree": 1, "disagree": 0}}, "PBEsol against r²SCAN+rVV10": {"on_each_member's_sign": {"agree": 2, "disagree": 0}, "on_each_pair's_order": {"agree": 1, "disagree": 0}, "mean_difference": 35.2, "mean_absolute_difference_as_percent_of_the_mean_size": 16.3, "mean_absolute_difference_in_changes_between_members_as_percent_of_their_mean_size": 269.9}, "RPBE against r²SCAN+rVV10": {"on_each_member's_sign": {"agree": 2, "disagree": 0}, "on_each_pair's_order": {"agree": 1, "disagree": 0}, "mean_difference": -30.3, "mean_absolute_difference_as_percent_of_the_mean_size": 11.7, "mean_absolute_difference_in_changes_between_members_as_percent_of_their_mean_size": 193.3}, "LDA against r²SCAN+rVV10": {"on_each_member's_sign": {"agree": 2, "disagree": 0}, "on_each_pair's_order": {"agree": 1, "disagree": 0}, "mean_difference": 59.5, "mean_absolute_difference_as_percent_of_the_mean_size": 23.0, "mean_absolute_difference_in_changes_between_members_as_percent_of_their_mean_size": 301.6}}}]}